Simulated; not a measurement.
{"material": "amorphous SiO₂/largely crystalline HfO₂ with an oxide layer of 75% La and 25% Dy", "family": "dipole layers between amorphous silica and largely crystalline hafnia", "design": {"dopant": "La", "codopant": "Dy", "share": 25}, "added_cations_1e14_per_cm2": {"Dy": 1.81, "La": 5.44}, "method": "Learned potentials made this structure. NEP89 quenched the two films, and PET-MAD relaxed them, and then, with every mass set to 25 u, melted the middle of the stack at 5000 K, held it at 3200 K for 4.5 ps, cooled it to 1400 K in 9 ps and then to 100 K, and relaxed it. r²SCAN in our DFT code at 500 eV (PAW, Γ point, dipole correction) then relaxed it for up to 12 steps, towards 0.12 eV/Å. Atoms tagged 0 stayed where the potentials put them, and those tagged 2 moved as one body. The undoped stacks' and crystalline oxides' values were calculated beforehand in our DFT code, with the same PAW files. A threshold shift is the vacuum step of a blank, which is the same stack with a layer of HfO₂, less this stack's. The learned potential is poor for open 4f shells, so it melted Y in place of Dy, and only the DFT relaxation tells the two apart. There Dy is trivalent, with its 4f electrons held in the core, so their levels are left out of the gap.", "check_against_measurements": {"summary": "This method missed its check against measured shifts twice. At first, against the stack with no layer, only three of La, Al, Y, Mg and Sc had the right sign, where four were asked. The blank was brought in after that, and Ti, Ta, Sr and three lanthanides were tried, the last with Y standing in for them in the melt. Differences between layers were then 0.32 V off (root mean square), where 0.25 was allowed and predicting no change gives 0.44. Against the blank, ten of the 11 shifts were too negative, and two of the three measured as positive weren't reproduced. The most negative shift was about twice the largest reported for it, and for the four new elements with negative measured shifts, differences were no better than predicting none. So the check supports a large change's direction, and not its size. Most measured doses are unknown, and two values are inferred from abstracts. The other elements, and the gap, thickness and energy, are unchecked.", "properties": {"threshold shift": {"bar": "missed, with differences between layers 0.32 V off, where 0.25 was allowed and predicting no change gives 0.44, and two of three measured positive shifts not reproduced", "least_change_taken_as_resolved": "0.75 V"}}}, "limits": "There is no silicon channel, gate metal or fixed charge, and the layer was put at the interface by hand. The potentials have no explicit long-range electrostatics. PET-MAD's energies favour large dipoles more than r²SCAN's do, so it probably exaggerates differences between layers. The slab's free faces can set its gap. The melt's height is fixed by an assumed volume for each oxide, which the added thickness mostly repeats.", "caution": "Some of these results are doubtful; see the notes after them.", "zero_of_the_shifts": "The blank only adds HfO₂ to HfO₂, which should shift nothing, yet its vacuum step lies 0.26 ± 0.05 V from that of the stack with no layer, for an unknown cause. So the zero of these shifts is unsure by about that much, and those from the blank were mostly more negative than the measured ones.", "cells": 127, "threshold_shift_V": {"mean": -0.62, "standard_error": 0.06}, "added_thickness_angstrom": {"mean": 2.848, "standard_error": 0.022}, "slab_gap_r2SCAN_plus_HSE06_opening_eV": {"mean": 5.053, "standard_error": 0.038}, "energy_per_cation_from_crystalline_oxide_eV": {"mean": -0.433, "standard_error": 0.029}, "single_cells_shifts_V": [0.23, -0.53, -0.38, -0.92, -0.9, -0.44, -1.98, -0.83, -0.5, 0.05, -0.49, -0.01, -1.15, -0.9, -0.66, -0.05, -0.79, -0.85, -0.31, 1.01, -1.34, 0.64, -0.51, -0.95, -0.38, -0.19, -1.08, 0.11, -0.66, -1.26, -1.14, -0.34, -1.67, -0.48, -1.08, -2.12, -0.66, 0.01, -0.13, -0.38, -2.55, -0.44, -0.86, -1.07, 0.15, -0.19, 0.21, -0.52, -1.41, 0.12, -1.5, -0.31, -0.54, 0.65, 0.48, -0.64, -1.05, -0.75, -1.1, -0.61, -1.61, -0.37, -1.05, -1.35, -0.37, -0.61, -0.89, 0.18, 0.14, -1.54, -0.85, 0.81, -0.36, -1.45, -0.42, -0.87, -1.17, -0.73, -1.4, -0.92, 0.33, 0.38, -0.86, -0.15, -2.31, -0.47, 0.09, -0.07, -0.9, -0.08, -0.9, -0.49, -0.69, -0.45, -0.7, -1.85, -0.8, -1.21, -0.5, -1.16, -1.42, 0.76, -1.04, -0.68, -1.97, -0.31, -1.06, -0.71, -0.84, -0.48, 0.43, -0.12, -1.1, 0.22, 1.1, -1.09, -1.17, -0.83, -1.18, -0.76, 0.54, -0.57, -1.19, -0.65, -0.63, 0.52, -0.99], "report": "Means over 127 cells, each ± its standard error. Of its oxygens, 47% also bind Si and 51% Hf. Its depths have a standard deviation of 2.2 Å.\nLa: effective coordination number 5.3, with La–O bonds of 2.42 Å. Of its oxygens, 47% also bind Si and 55% Hf. Its depths have a standard deviation of 2.0 Å.\nAgainst the stack with no layer, Si–O–Si bridges change by −2.8 ± 0.2 a cell, and oxygens on just one Si by +5.7 ± 0.4. Against the blank, whose HfO₂ itself opens about two bridges, they change by −0.8 ± 0.2 and +1.6 ± 0.4.\nThickness added to the stack with no layer: +2.85 ± 0.02 Å. The melt was held 2.94 Å taller, by an assumed 40.5 Å³ for each added cation with its oxygen, so this thickness mostly repeats an input.\nGap of the whole slab: 5.05 ± 0.04 eV, against 5.09 in the blank. It is r²SCAN's mean of 4.00 eV, plus the 1.05 eV that HSE06 adds in 4 of the cells.\nIn r²SCAN the highest filled state lies 94% on O, with 29% in the two unmelted outer layers. In r²SCAN the lowest empty state lies 44% on O, 34% on Hf, 15% on La, 6% on Si, with 53% in the two unmelted outer layers. A state's shares are as our DFT code divides it among the atoms, and another division would give other shares.\nEnergy to take in a cation from Dy₂O₃ (space group 206, relaxed in r²SCAN in VASP) and La₂O₃ (space group 164, relaxed in r²SCAN in VASP): −0.43 ± 0.03 eV. It includes what the fast quench leaves in the glass.\nThe learned potential is poor for open 4f shells, so it melted Y in place of Dy, and only the DFT relaxation tells the two apart. There Dy is trivalent, with its 4f electrons held in the core, so their levels are left out of the gap.\nr²SCAN's root mean square force on the melted atoms was 0.19 eV/Å before it relaxed them. The largest force left in a cell has a median of 0.10 eV/Å, and is at most 2.15.", "notes_on_the_results": {"known_limit": "Where our DFT code holds a lanthanide's 4f shell in the core, it uses pslibrary's PAW files with an added f projector. That projector was set by agreement with VASP, so a repeat in VASP isn't wholly independent. "}, "run_times": ["melt and quench of 2 cells with the learned potential PET-MAD, 64 runs (164 atoms): 2,838 to 6,521 s each on 4 vCPUs (AMD EPYC, Intel Xeon).", "r²SCAN relaxation in our DFT code, 127 runs (164 atoms): 148 to 838 s each on 16 vCPUs (AMD EPYC, Intel Xeon).", "HSE06 single point in our DFT code, 4 runs (164 atoms): 502 to 893 s each on 16 vCPUs (AMD EPYC, Intel Xeon)."]}